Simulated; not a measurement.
{"molecule": "FeI2", "what": "The cross section and rate for the ionisation of iron diiodide by electrons, with its polarisability, in the gas", "formula": "FeI2", "about": "Each species is calculated as one molecule in vacuum, in its lowest form found. Molecules are chosen to fill series, and some have never been made.", "series": ["The ions of MI2, in the gas", "The ions of FeX2, in the gas", "The ions of FeIₙ, in the gas", "The ions of FeI2(CO)ₙ, in the gas"], "method": {"structure": "The lowest form found of the neutral, a quintet, from starts that the learned potential OrbMol-v2 proposed. It was relaxed in ωB97X-D3(BJ), in PySCF.", "cross_section": "The binary-encounter-Bethe (BEB) model of Kim and Rudd (Phys. Rev. A 50, 3954), a formula with no fitted constant, on the binding and kinetic energies of Hartree–Fock orbitals from PySCF 2.15.1. Those are in def2-TZVP. The level with the largest share (100%) of the orbital that ωB97X-D3(BJ)'s ion lacks is moved to ωB97M-V's vertical ionisation energy, as is any that lies above that, and the others keep Hartree–Fock's energies, which are often too deep. The rates depend strongly on those levels, so they're rougher than the peak. It's the total over all the ions that a collision gives, but leaves out excitation followed by autoionisation. Orbitals of like energies are listed together. Atoms beyond Ne have that basis uncontracted, and SBKJC core potentials, after Huo and Kim (Chem. Phys. Lett. 319, 576). Ionisation from those cores is left out.", "on_G₀W₀'s_levels": "The same sum, on ωB97X-D3(BJ)'s orbitals in that basis, with their binding energies from PySCF's G₀W₀ (density-fitted, by analytic continuation), and with no level moved. Each estimates a band of the photoelectron spectrum, without spin–orbit coupling, though beyond about 20 eV a real band often breaks up into satellites. Levels that DFT puts deeper than 40 eV only keep DFT's energies, and are marked so. A level's make-up is Löwdin's, in the free atoms' orbitals. Each spin has levels of its own, which only roughly stand for the ion's multiplets.", "dipole_and_polarisability": "ωB97M-V without its VV10 term, in PySCF, with all electrons in x2c-TZVPPall and diffuse functions. The polarisability is the electronic part alone, from the dipole in small static fields."}, "checks_against_measurements": ["On 1 measured peak cross section of a transition metal's compound, BEB on Hartree–Fock's levels is off by 0.30 Å² (2.0%), but that is too few to judge. BEB on G₀W₀'s levels is off by 9.7%.", "The rates, and the cross sections away from the peak, aren't checked.", "On 23 measured first photoelectron bands of transition metals' compounds (mostly closed shells), G₀W₀ is off by a mean of 0.25 eV (2.6%) and at most 0.7 eV, which passes the limit of 5% that was set beforehand. Their deeper levels aren't checked.", "On 16 measured polarisabilities (of hydrides, halides, three metallocenes and OsO4), ωB97M-V is off by a mean of 0.31 Å³ (3.6%), which passes the limit of 6% that was set beforehand, as do its trends. It had no case like this one, so this counts as unchecked."], "doubts": ["Some of these results are doubtful; see the notes after them."], "vertical_ionisation_energy_eV": {"ωB97M-V": 9.6, "PBE0-D3(BJ)": 9.09, "r²SCAN-D4": 8.64, "B2GP-PLYP-D3(BJ)": 9.19, "CCSD(T)": 9.16}, "Hartree–Fock_orbitals_[binding_eV,kinetic_eV,electrons]": [[10.1, 17.0, 2], [10.4, 13.6, 2], [10.5, 12.4, 4], [11.3, 15.7, 2], [12.3, 19.8, 1], [12.6, 16.6, 1], [14.6, 182.8, 1, "moved to the ionisation energy"], [18.5, 195.2, 1], [19.8, 198.3, 1], [20.4, 174.3, 1], [20.7, 197.4, 2], [24.1, 10.7, 3], [24.6, 27.1, 1], [69.4, 102.2, 1], [71.2, 103.0, 2], [82.4, 105.0, 2], [84.6, 106.1, 1], [112.1, 55.8, 1], [122.6, 56.8, 1]], "BEB_cross_section_Å²": {"10 eV": 0.00721, "12 eV": 1.34, "15 eV": 4.12, "20 eV": 7.57, "30 eV": 11.3, "50 eV": 13.4, "70 eV": 13.2, "100 eV": 12.2, "200 eV": 9.21, "500 eV": 5.3, "1000 eV": 3.21}, "its_peak": {"eV": 56, "Å²": 13.5}, "BEB_rate_coefficient_for_Maxwellian_electrons_m³_per_s": {"kT = 2 eV": {"value": 6.4e-16, "with_the_methods'_highest_and_lowest_ionisation_energies": [6.4e-16, 6.6e-16]}, "kT = 3 eV": {"value": 4.9e-15, "with_the_methods'_highest_and_lowest_ionisation_energies": [4.9e-15, 5e-15]}, "kT = 5 eV": {"value": 2.8e-14, "with_the_methods'_highest_and_lowest_ionisation_energies": [2.8e-14, 2.8e-14]}, "kT = 10 eV": {"value": 1.2e-13, "with_the_methods'_highest_and_lowest_ionisation_energies": [1.2e-13, 1.2e-13]}}, "on_G₀W₀'s_levels": {"G₀W₀_levels_[binding_eV,kinetic_eV,electrons,make-up]": [[9.8, 24.4, 2, "97% I 5p"], [10.1, 12.6, 2, "98% I 5p"], [10.2, 20.5, 2, "90% I 5p"], [10.3, 12.7, 2, "99% I 5p"], [10.3, 183.5, 1, "100% Fe 3d"], [10.8, 16.0, 2, "97% I 5p"], [11.7, 36.3, 1, "61% I 5p, 26% Fe 4s"], [12.2, 24.1, 1, "72% I 5p"], [13.1, 193.4, 1, "100% Fe 3d"], [14.1, 197.0, 1, "100% Fe 3d"], [14.6, 187.8, 2, "97% Fe 3d"], [14.8, 166.2, 1, "84% Fe 3d"], [20.9, 11.2, 3, "95% I 5s"], [21.2, 13.9, 1, "86% I 5s"], [63.3, 102.7, 3, "100% Fe 3p", "DFT's"], [68.2, 104.4, 2, "100% Fe 3p", "DFT's"], [69.8, 105.1, 1, "100% Fe 3p", "DFT's"], [98.9, 55.7, 1, "99% Fe 3s", "DFT's"], [103.9, 56.4, 1, "99% Fe 3s", "DFT's"]], "BEB_cross_section_Å²": {"10 eV": 0.0257, "12 eV": 1.6, "15 eV": 4.39, "20 eV": 7.92, "30 eV": 12.0, "50 eV": 14.2, "70 eV": 14.2, "100 eV": 13.2, "200 eV": 10.1, "500 eV": 5.85, "1000 eV": 3.56}, "its_peak": {"eV": 58, "Å²": 14.3}, "BEB_rate_coefficient_for_Maxwellian_electrons_m³_per_s": {"kT = 2 eV": 7.3e-16, "kT = 3 eV": 5.3e-15, "kT = 5 eV": 3e-14, "kT = 10 eV": 1.3e-13}, "agreement": "Its first level, at 9.83 eV, is 1% above ωB97M-V's vertical ionisation energy without its spin–orbit shift. Its peak is 7% above that on Hartree–Fock's levels, and its rate at kT = 3 eV is 9% above theirs."}, "in_ωB97M-V": {"dipole_moment_D": 0.0, "mean_polarisability_Å³": 15.0}, "atoms_in_ωB97X-D3(BJ)_Å": "Fe 0.000 0.000 0.000; I 1.694 -0.986 1.491; I -1.694 0.985 -1.491", "notes_on_the_results": {"doubts": ["ωB97M-V is 0.44 eV from CCSD(T) for the vertical ionisation energy, so the main value is unsure."]}, "run_times": ["ωB97X-D3(BJ) relaxations of a neutral species, with its vibrations, and its single points in four functionals and with spin–orbit coupling, and its ions at that structure, its Hartree–Fock orbitals and its dipole in small fields, in PySCF (3 atoms): 1,008 s on 4 vCPUs (AMD EPYC).", "ωB97X-D3(BJ) single points of a neutral and its cation, with the neutral's Hartree–Fock orbitals and G0W0 levels, in PySCF (3 atoms): 68 s on 4 vCPUs (AMD EPYC)."]}